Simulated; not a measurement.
{"formula": "Ba6Ni5O15", "space_group": "R32", "property": "core-level shift in X-ray photoemission", "of": {"line": "Ba 3d", "reference": "barium, in space group 229"}, "method": {"name": "r²SCAN without a U or spin–orbit coupling, with a core electron taken out of one atom in a supercell of 52 atoms, and the valence electrons relaxed (ΔSCF). Our own script subtracts the reference crystal's result", "program": "VASP 6.6.1, with our DFT code and pydefect 0.10.1 for a charged supercell's images", "known_error": "Our only tests on magnets were ten lines of Fe, Co, Ni, NiO, Co₃Sn₂S₂, CuBi₂O₄ and VN (to which r²SCAN gives moments), of which divalent Cu's lay 1.5 eV below the measured one, and the others from 0.7 below to 0.4 above, while in ionic oxides without moments most lines were about 1 eV too high."}, "notes": ["The hole leaves the supercell charged. The screening part includes a correction of +0.39 eV for its periodic images, with the electrons' permittivity of 5.3 to 7.5 that our DFT code gives in PBEsol+U.", "Counted from the valence band's top, as the known error's measurements of such crystals are too, a shift tells as much of that top as of the atom's charge. Counted from the Fermi level, as most spectra are, the line would lie higher by up to that top's real distance from the conduction band. The top is r²SCAN's, whose error differs between kinds of state, so a small shift between two crystals with unlike tops may be the functional's.", "The sites of Ba are numbered as the structure lists them, and a value without a site is the mean over its atoms.", "A positive shift is a higher binding energy than the reference's. The initial-state part is from the level's depth in the ground state, and the screening part is positive where the hole is screened less well than in the reference. Satellites, vibrations and surfaces are left out.", "The level's depth is from the crystal's own cell, and the screening part from two runs of the supercell with the same settings, with the hole and without. There the hole's atom is a species of its own, and the others may have softer PAW files.", "The reference was calculated at its measured structure.", "The remaining notes are on the crystal's structure and ground state.", "In our tests on oxides of divalent Mn or Ni, the gap in r²SCAN with a U was mostly too narrow, by up to 1.8 eV.", "r²SCAN+U can choose the wrong magnetic order, or give one to a crystal that really has none."], "caution": "The crystal's structure or ground state is in some doubt; see the notes after the results.", "values": {"binding_energy_from_the_valence_band_top_eV": 778.8, "binding_energy_shift_eV": -1.7, "initial_state_part_eV": -3.32, "screening_part_eV": 1.62, "binding_energy_from_the_valence_band_top_by_site_eV": {"Ba1": 778.54, "Ba2": 779.06}, "binding_energy_shift_by_site_eV": {"Ba1": -1.96, "Ba2": -1.44}, "initial_state_part_by_site_eV": {"Ba1": -3.56, "Ba2": -3.08}, "screening_part_by_site_eV": {"Ba1": 1.6, "Ba2": 1.64}, "counted_from": "the valence band's top", "reference_counted_from": "the Fermi level"}, "structure": {"cell": {"a": 9.937, "c": 12.726}, "sites": [["Ba", "9d", 0.6487, 0, 0], ["Ba", "9e", 0.3355, 0, 0.5], ["Ni", "3a", 0, 0, 0], ["Ni", "6c", 0, 0, 0.2099], ["Ni", "6c", 0, 0, 0.4049], ["O", "9e", 0.8564, 0, 0.5], ["O", "18f", 0.0076, 0.1499, 0.6865], ["O", "18f", 0.0141, 0.8596, 0.1239]], "relaxed_in": "r²SCAN+U (U = 2.4 eV on Ni)", "starting_structure": "a calculated one from the Materials Project"}, "ground_state": {"method": "r²SCAN+U", "program": "our DFT code", "energy_above_hull_meV_per_atom": 0, "magnetic_order": "ferromagnetic", "kind_of_order_is_decided_in_this_method": false}, "notes_on_the_results": {"notes": ["The spins were started in the crystal's ferromagnetic order, but without its U. The reference, barium, is calculated with no moments allowed, so any shift includes what the moments themselves do.", "The remaining notes are on the crystal's structure and ground state.", "The magnetic order is undecided, since the lowest states are too close to rank with confidence. The spins lie 7.1 Å or more apart and hardly couple, so they would be paramagnetic at all but the lowest temperatures."]}, "run_times": {"this_property": ["Our DFT code, PBEsol+U DFPT permittivity and Born charges with their ground state (26 atoms, 108 k-points, 144-point k-mesh for the field's response in a reduced basis, spin-polarised): 9.6 min on 32 vCPUs (AMD EPYC).", "pydefect, image-charge correction: 2 s on 4 vCPUs (AMD EPYC).", "Its runs, timed or not, include those on its reference."]}}